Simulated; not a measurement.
{"material": "amorphous Hf₅₈Si₂₅Nb₁₇ oxide", "nominal_atomic_percent": {"Hf": 18.8, "Nb": 5.51, "O": 67.59, "Si": 8.1}, "how_its_cells_were_made": "The learned potential PET-MAD-S 1.6 cooled 6 melts of about 101 atoms (starting temperature 4000 to 4500 K) at 88 to 98 K/ps, with its pressure corrected to DFT's, to 45% of their starting temperature, and then to 300 K in a few ps. VASP, in r²SCAN+rVV10 without spin, then relaxed each glass's atoms and volume at 0 K. Springs kept the hot anions from pairing. So fast a quench leaves more disorder than a real glass has, and the composition may really crystallise or unmix.", "cell": "Number 2 of 6. One cell's values scatter about the glass's.", "atoms_in_the_cell": {"Hf": 19, "Nb": 6, "O": 69, "Si": 8}, "structure": {"method": "A learned potential's quench, last relaxed in r²SCAN+rVV10 by our DFT code.", "cubic_cell_side_angstrom": 11.068, "positions_angstrom": {"Hf": [[7.33, 6.6, 8.05], [10.8, 0.48, 6.08], [3.41, 0.18, 6.25], [1.8, 9.76, 3.87], [6.46, 2.26, 5.61], [9.06, 9.43, 0.93], [9.46, 3.97, 6.57], [4.15, 1.68, 3.44], [1.68, 6.84, 6.09], [5.9, 4.58, 2.41], [1.12, 0.46, 0.21], [6.54, 7.0, 4.17], [1.4, 3.7, 5.47], [9.04, 3.89, 3.34], [0.43, 5.31, 8.85], [9.1, 6.32, 0.45], [10.02, 8.49, 8.61], [4.51, 2.45, 0.09], [0.38, 6.62, 2.89]], "Nb": [[7.46, 10.12, 4.39], [8.14, 10.81, 7.38], [7.99, 1.84, 0.72], [4.69, 5.35, 6.08], [1.58, 3.53, 2.34], [2.56, 2.4, 8.78]], "O": [[9.79, 5.27, 2.1], [2.3, 2.28, 6.9], [1.3, 8.28, 2.63], [10.21, 10.01, 7.31], [0.62, 7.24, 8.05], [1.5, 5.65, 4.42], [4.51, 1.63, 5.5], [0.11, 3.62, 3.65], [2.34, 8.37, 5.12], [5.59, 3.83, 6.52], [0.6, 1.53, 9.4], [5.64, 6.75, 2.3], [8.29, 3.06, 5.13], [0.82, 2.32, 1.23], [1.67, 10.11, 10.03], [5.02, 4.46, 0.41], [8.94, 10.18, 3.02], [3.42, 10.91, 4.06], [5.95, 8.05, 8.17], [1.53, 10.7, 5.89], [7.37, 8.28, 0.92], [6.33, 6.51, 6.11], [9.42, 5.4, 5.04], [3.54, 3.06, 1.88], [0.14, 0.15, 3.93], [6.01, 5.41, 9.05], [1.47, 5.28, 1.76], [7.28, 9.58, 6.2], [2.5, 10.67, 1.54], [6.85, 1.12, 7.21], [6.19, 8.94, 3.77], [8.15, 9.74, 8.81], [3.16, 0.33, 8.31], [5.62, 3.03, 3.67], [9.36, 2.05, 10.5], [9.32, 1.79, 2.61], [6.47, 2.11, 10.83], [3.44, 8.75, 8.71], [4.8, 9.13, 1.52], [8.39, 7.77, 4.42], [9.92, 7.73, 1.63], [8.09, 4.81, 7.55], [7.42, 5.29, 3.46], [8.67, 7.09, 9.52], [10.62, 10.92, 1.4], [10.93, 7.5, 4.96], [4.79, 0.81, 1.59], [4.83, 5.49, 4.24], [10.68, 5.68, 10.55], [2.84, 4.92, 6.37], [7.83, 0.05, 0.87], [0.26, 5.02, 6.74], [10.18, 9.29, 10.4], [2.72, 1.64, 10.69], [4.3, 2.81, 9.16], [6.54, 0.62, 4.2], [2.45, 2.7, 4.03], [1.95, 4.14, 9.19], [10.93, 2.48, 6.0], [9.07, 7.36, 6.94], [4.25, 10.53, 10.52], [7.54, 3.32, 1.93], [7.26, 5.46, 0.41], [4.52, 9.67, 6.55], [10.27, 3.65, 8.6], [8.96, 0.19, 5.41], [3.81, 7.06, 6.87], [9.48, 1.34, 7.85], [5.24, 7.08, 10.9]], "Si": [[4.07, 10.49, 1.07], [9.45, 7.02, 5.4], [3.13, 10.16, 9.39], [5.78, 7.9, 1.12], [10.02, 0.36, 2.84], [10.18, 2.12, 9.09], [5.87, 5.6, 10.61], [4.53, 8.39, 7.55]]}}, "density": {"method": "The volume that VASP's r²SCAN+rVV10 gave after the learned potential's quench.", "known_error": "It was 4% from the measured density (root mean square) in 45 oxide glasses and dense films.", "g_per_cm3": 6.46}, "thermal_conductivity": {"method": "Calculated by the harmonic theory of Allen and Feldman, in r²SCAN+rVV10 without spin, by our plane-wave PAW DFT code. That relaxed the cell's atoms again at its volume, to 0.003 eV/Å, and found its force constants by perturbation theory, at 500 eV and Γ. They were interpolated to 4×4×4 wavevectors, with the long-ranged forces of the Born charges. A mode's diffusivity sums its couplings to the others by the heat flux, and we gave that sum's delta function a Gaussian's standard deviation of 1.2 meV, which is four spacings of the lower half of the modes. The modes have Bose–Einstein statistics, and the structure is frozen at every temperature. Anharmonicity, the long free paths of sound waves, any electrons' heat and a film's interfaces are left out.", "known_error": "It usually reads low, and it failed its check on films. For about 55 bulk oxide glasses at room temperature, it gave a median 0.8 of the measured value, and 0.65 to 1.1 for eight in ten. About a quarter of those were measured as diffusivities, which we multiplied by our own heat capacities. For 19 oxide and nitride films the median was 0.8 too, but that range was 0.5 to 1.6, and it predicted the changes between one laboratory's films no better than assuming none. In–Zn and In–Ga–Zn oxides read 0.45 to 0.75, and no oxide of Hf or Zr could be checked. Other temperatures are nearly unchecked, and the cold values can be much lower still, as Si₃N₄'s was at 100 K.", "cautions": ["Some of these results are doubtful; see the notes after them."], "at_300_k_w_per_m_k": 0.659, "along_x_y_and_z_at_300_k_w_per_m_k": [0.624, 0.688, 0.666], "by_temperature_w_per_m_k": {"100 K": 0.332, "150 K": 0.451, "200 K": 0.54, "250 K": 0.608, "300 K": 0.659, "400 K": 0.727, "500 K": 0.768, "600 K": 0.793}, "notes_on_the_results": {"cautions": ["In this cell, some interpolated modes away from Γ are imaginary, and are left out."]}}, "dielectric_response": {"method": "Perturbation theory in r²SCAN+rVV10 by our DFT code, on a shifted 2×2×2 mesh, with the ions' part from the harmonic modes at Γ. One soft mode can dominate that part in a cell.", "known_error": "These weren't themselves checked against measurements. In 356 oxide cells both constants were a median 2% above those of a method in VASP, whose static constant erred by about 25% against measured oxides. That one was 1.6 to 1.8 times too high for five of nine films with much La or Zr, and only 0.4 to 0.6 of the four highest measured constants, those of Nb₂O₅, SrTa₂O₆, LaLuO₃ and a bismuth borate.", "electronic_dielectric_constant": 3.74, "static_dielectric_constant": 14.4, "mean_born_charges_e": {"Hf": 4.99, "Nb": 5.11, "O": -2.23, "Si": 3.58}}, "run_times": ["r²SCAN+rVV10 relaxation, perturbation theory with a field and Allen–Feldman sums in our DFT code (102 atoms): 697 s on 16 vCPUs (AMD EPYC)."]}